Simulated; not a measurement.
{"formula": "La4Ti3O12", "space_group": "P-1", "property": "infrared spectrum", "method": {"name": "r²SCAN, from the harmonic vibrations at Γ and the Born charges", "program": "dft", "known_error": "In our tests of r²SCAN on 200 measured infrared and Raman lines of 41 crystals, half of the frequencies were within 1.6% and nine in ten within 7%, soft ones worst, but no intensity was compared with a measurement."}, "notes": ["By symmetry, the optical modes are 24Ag, seen in Raman spectra alone; and 30Au, seen in infrared spectra alone.", "Only a few kinds of bond are examined in naming a mode's motion, so it may also stretch others.", "The lines are at their harmonic, transverse frequencies, and a negative one is imaginary. Stability away from Γ wasn't calculated. Intensities are areas, averaged over directions and for a mole of the formula as it's written. A relative one has the largest as 100, and is null where symmetry forbids the line. Only the main shares of the kinetic energy are given.", "The remaining notes are on the crystal's structure and ground state.", "The gap in r²SCAN is typically 20 to 30% too narrow, by our tests."], "caution": "Some of these results are doubtful; see the notes after them.", "structure": {"cell": {"a": 5.537, "b": 5.646, "c": 7.913, "alpha": 91.42, "beta": 90.72, "gamma": 90.51}, "sites": [["La", "2i", 0.0113, 0.5392, 0.2678], ["La", "2i", 0.4891, 0.069, 0.2729], ["Ti", "1a", 0, 0, 0], ["Ti", "1b", 0, 0, 0.5], ["Ti", "1e", 0.5, 0.5, 0], ["O", "2i", 0.0777, 0.0104, 0.7569], ["O", "2i", 0.176, 0.2864, 0.4653], ["O", "2i", 0.2194, 0.2765, 0.0457], ["O", "2i", 0.2731, 0.7849, 0.0469], ["O", "2i", 0.2837, 0.8242, 0.4575], ["O", "2i", 0.412, 0.5158, 0.7732]], "relaxed_in": "r²SCAN", "starting_structure": "a calculated one from the Materials Project"}, "values": {"infrared_active_lines": 30, "strongest_line_cm-1": null, "as_calculated_for_the_unstable_structure": {"strongest_line_cm-1": null, "its_intensity_km_per_mol": null, "total_intensity_km_per_mol": 28655, "highest_polar_longitudinal_frequency_cm-1": 735, "lines": [{"frequency_cm-1": -188, "symmetry": "Au", "relative_intensity": 97, "raman_active": false, "kinetic_energy": "Ti 64%, O 36%", "motion": "stretches Ti–O"}, {"frequency_cm-1": -105, "symmetry": "Au", "relative_intensity": 100, "raman_active": false, "kinetic_energy": "Ti 66%, O 33%", "motion": "stretches Ti–O"}, {"frequency_cm-1": -64, "symmetry": "Au", "relative_intensity": 96, "raman_active": false, "kinetic_energy": "Ti 63%, O 36%", "motion": "stretches Ti–O"}, {"frequency_cm-1": 76, "symmetry": "Au", "relative_intensity": 1, "raman_active": false, "kinetic_energy": "La 90%"}, {"frequency_cm-1": 86, "symmetry": "Ag", "relative_intensity": null, "raman_active": true, "kinetic_energy": "La 96%"}, {"frequency_cm-1": 94, "symmetry": "Ag", "relative_intensity": null, "raman_active": true, "kinetic_energy": "La 96%"}, {"frequency_cm-1": 100, "symmetry": "Au", "relative_intensity": 0, "raman_active": false, "kinetic_energy": "La 84%"}, {"frequency_cm-1": 105, "symmetry": "Au", "relative_intensity": 1, "raman_active": false, "kinetic_energy": "La 85%"}, {"frequency_cm-1": 134, "symmetry": "Ag", "relative_intensity": null, "raman_active": true, "kinetic_energy": "La 89%"}, {"frequency_cm-1": 140, "symmetry": "Ag", "relative_intensity": null, "raman_active": true, "kinetic_energy": "La 82%, O 18%"}, {"frequency_cm-1": 153, "symmetry": "Ag", "relative_intensity": null, "raman_active": true, "kinetic_energy": "La 95%"}, {"frequency_cm-1": 156, "symmetry": "Au", "relative_intensity": 33, "raman_active": false, "kinetic_energy": "O 53%, La 27%, Ti 20%"}, {"frequency_cm-1": 165, "symmetry": "Au", "relative_intensity": 23, "raman_active": false, "kinetic_energy": "O 44%, La 31%, Ti 25%"}, {"frequency_cm-1": 169, "symmetry": "Ag", "relative_intensity": null, "raman_active": true, "kinetic_energy": "La 81%, O 19%"}, {"frequency_cm-1": 171, "symmetry": "Au", "relative_intensity": 20, "raman_active": false, "kinetic_energy": "O 39%, La 33%, Ti 28%"}, {"frequency_cm-1": 177, "symmetry": "Ag", "relative_intensity": null, "raman_active": true, "kinetic_energy": "O 88%"}, {"frequency_cm-1": 194, "symmetry": "Ag", "relative_intensity": null, "raman_active": true, "kinetic_energy": "O 97%"}, {"frequency_cm-1": 195, "symmetry": "Au", "relative_intensity": 4, "raman_active": false, "kinetic_energy": "O 76%"}, {"frequency_cm-1": 211, "symmetry": "Au", "relative_intensity": 6, "raman_active": false, "kinetic_energy": "O 66%, Ti 23%"}, {"frequency_cm-1": 219, "symmetry": "Ag", "relative_intensity": null, "raman_active": true, "kinetic_energy": "O 73%, La 27%"}, {"frequency_cm-1": 234, "symmetry": "Au", "relative_intensity": 18, "raman_active": false, "kinetic_energy": "O 87%"}, {"frequency_cm-1": 245, "symmetry": "Au", "relative_intensity": 5, "raman_active": false, "kinetic_energy": "O 82%"}, {"frequency_cm-1": 266, "symmetry": "Ag", "relative_intensity": null, "raman_active": true, "kinetic_energy": "O 98%"}, {"frequency_cm-1": 281, "symmetry": "Au", "relative_intensity": 8, "raman_active": false, "kinetic_energy": "O 72%, Ti 24%"}, {"frequency_cm-1": 289, "symmetry": "Ag", "relative_intensity": null, "raman_active": true, "kinetic_energy": "O 97%"}, {"frequency_cm-1": 291, "symmetry": "Au", "relative_intensity": 4, "raman_active": false, "kinetic_energy": "O 77%, Ti 19%"}, {"frequency_cm-1": 308, "symmetry": "Au", "relative_intensity": 11, "raman_active": false, "kinetic_energy": "O 65%, Ti 32%"}, {"frequency_cm-1": 314, "symmetry": "Ag", "relative_intensity": null, "raman_active": true, "kinetic_energy": "O 94%"}, {"frequency_cm-1": 321, "symmetry": "Au", "relative_intensity": 5, "raman_active": false, "kinetic_energy": "O 81%, Ti 17%"}, {"frequency_cm-1": 336, "symmetry": "Au", "relative_intensity": 2, "raman_active": false, "kinetic_energy": "Ti 50%, O 48%"}, {"frequency_cm-1": 350, "symmetry": "Au", "relative_intensity": 13, "raman_active": false, "kinetic_energy": "O 68%, Ti 31%"}, {"frequency_cm-1": 350, "symmetry": "Ag", "relative_intensity": null, "raman_active": true, "kinetic_energy": "O 99%"}, {"frequency_cm-1": 370, "symmetry": "Au", "relative_intensity": 5, "raman_active": false, "kinetic_energy": "Ti 60%, O 38%"}, {"frequency_cm-1": 377, "symmetry": "Ag", "relative_intensity": null, "raman_active": true, "kinetic_energy": "O 96%"}, {"frequency_cm-1": 387, "symmetry": "Au", "relative_intensity": 7, "raman_active": false, "kinetic_energy": "Ti 67%, O 32%"}, {"frequency_cm-1": 421, "symmetry": "Ag", "relative_intensity": null, "raman_active": true, "kinetic_energy": "O 100%", "motion": "stretches Ti–O"}, {"frequency_cm-1": 427, "symmetry": "Ag", "relative_intensity": null, "raman_active": true, "kinetic_energy": "O 100%"}, {"frequency_cm-1": 431, "symmetry": "Au", "relative_intensity": 15, "raman_active": false, "kinetic_energy": "O 59%, Ti 37%"}, {"frequency_cm-1": 438, "symmetry": "Ag", "relative_intensity": null, "raman_active": true, "kinetic_energy": "O 100%"}, {"frequency_cm-1": 452, "symmetry": "Au", "relative_intensity": 3, "raman_active": false, "kinetic_energy": "O 71%, Ti 25%"}, {"frequency_cm-1": 454, "symmetry": "Au", "relative_intensity": 2, "raman_active": false, "kinetic_energy": "O 89%"}, {"frequency_cm-1": 454, "symmetry": "Ag", "relative_intensity": null, "raman_active": true, "kinetic_energy": "O 100%", "motion": "stretches Ti–O"}, {"frequency_cm-1": 471, "symmetry": "Au", "relative_intensity": 0, "raman_active": false, "kinetic_energy": "O 93%", "motion": "stretches Ti–O"}, {"frequency_cm-1": 482, "symmetry": "Ag", "relative_intensity": null, "raman_active": true, "kinetic_energy": "O 100%"}, {"frequency_cm-1": 483, "symmetry": "Au", "relative_intensity": 2, "raman_active": false, "kinetic_energy": "O 92%", "motion": "stretches Ti–O"}, {"frequency_cm-1": 493, "symmetry": "Ag", "relative_intensity": null, "raman_active": true, "kinetic_energy": "O 99%", "motion": "stretches Ti–O"}, {"frequency_cm-1": 496, "symmetry": "Au", "relative_intensity": 4, "raman_active": false, "kinetic_energy": "O 79%, Ti 20%", "motion": "stretches Ti–O"}, {"frequency_cm-1": 532, "symmetry": "Au", "relative_intensity": 21, "raman_active": false, "kinetic_energy": "O 75%, Ti 23%", "motion": "stretches Ti–O"}, {"frequency_cm-1": 547, "symmetry": "Ag", "relative_intensity": null, "raman_active": true, "kinetic_energy": "O 100%"}, {"frequency_cm-1": 561, "symmetry": "Au", "relative_intensity": 18, "raman_active": false, "kinetic_energy": "O 69%, Ti 29%", "motion": "stretches Ti–O"}, {"frequency_cm-1": 646, "symmetry": "Ag", "relative_intensity": null, "raman_active": true, "kinetic_energy": "O 99%", "motion": "stretches Ti–O"}, {"frequency_cm-1": 646, "symmetry": "Au", "relative_intensity": 21, "raman_active": false, "kinetic_energy": "O 63%, Ti 37%", "motion": "stretches Ti–O"}, {"frequency_cm-1": 699, "symmetry": "Ag", "relative_intensity": null, "raman_active": true, "kinetic_energy": "O 99%", "motion": "stretches Ti–O"}, {"frequency_cm-1": 727, "symmetry": "Ag", "relative_intensity": null, "raman_active": true, "kinetic_energy": "O 100%", "motion": "stretches Ti–O"}]}}, "ground_state": {"method": "r²SCAN", "program": "dft", "energy_above_hull_meV_per_atom": 84, "magnetic_order": "none"}, "notes_on_the_results": {"notes": ["The mode at 105i cm⁻¹ would give the strongest line if its frequency were real. The second strongest line, at 188i cm⁻¹, is 97% as strong as the strongest, so a small error could make them change places. No line or strength counts as a value, since the structure is unstable.", "The Born charges, as means over directions and each element's atoms, are 4.29 for La, 5.84 for Ti and −2.89 for O. A line's dipole needn't follow from the mean Born charges, since their principal values run from 3.32 to 5.12 for La and from −4.86 to −1.81 for O.", "An imaginary frequency means that in r²SCAN the crystal would distort along that vibration. Moving the atoms along the vibration at 188i cm⁻¹ would lower the space group to P1.", "The remaining notes are on the crystal's structure and ground state.", "Another structure of this formula, a measured one (COD 1526720) in space group R-3, lies 75 meV per atom below the crystal."]}, "run_times": {"this_property": ["r²SCAN DFPT Γ-point phonons, permittivity and Born charges with their ground state (19 atoms, 64 k-points, further k-points of its own for the field's response): 47 s on 16 vCPUs (AMD EPYC)."]}}